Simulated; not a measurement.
{"formula": "Bi2CuSbO6", "space_group": "P2_1/c", "property": "refractive index and optical absorption", "method": {"name": "r²SCAN by independent particles, moved to HSE06's gap, without excitons, local fields, phonons or spin–orbit coupling", "program": "dft", "known_error": "In our tests on 54 crystals with direct gaps over 1.2 eV, it missed the refractive index measured below the gap by 3% on average, while Abbe numbers were about a quarter too high, and absorption near the edge was often only half the measured."}, "notes": ["If p, d or f levels of Bi and Sb form a band edge, spin–orbit coupling mixes them, which can brighten a weak or forbidden transition, though not one that parity forbids, and can shrink the spread between polarisations.", "The onsets share the error of HSE06's gap. In our tests on 56 compounds of Tl, Pb or Bi, HSE06 without spin–orbit coupling missed the measured gap by 0.5 eV on average, and was usually too wide.", "Coordinates of k are in the reciprocal axes of the conventional cell.", "The remaining notes are on the crystal's structure and ground state.", "r²SCAN binds monovalent Cu in oxides too weakly against divalent Cu and the metal, by about 0.1 eV for each Cu atom in our test against measurement. So it makes Cu₂O unstable against CuO and Cu, though the real one is stable.", "r²SCAN puts Cu's and Ag's filled d levels too high, so such a compound's gap is typically 0.8 to 1.5 eV too narrow, and can close.", "With spin–orbit coupling a gap in r²SCAN is usually too narrow, so it needn't be nearer the real one than the gap without."], "caution": "Some of these results are doubtful; see the notes after them.", "values": {"refractive_index_at_long_wavelengths": 2.34, "electronic_permittivity": 5.45, "refractive_index_at_589_nm": 2.45, "refractive_index_at_589_nm_by_polarisation": {"at 52° from c": 2.41, "along b": 2.41, "at 16° from a": 2.54}, "birefringence_at_long_wavelengths": 0.088, "birefringence_at_589_nm": 0.131, "abbe_number": 13, "onset_of_direct_absorption_at_1_per_μm_eV": 2.99, "onset_above_band_gap_eV": 0.11, "onset_of_direct_absorption_at_10_per_μm_eV": 3.26, "direct_absorption_at_589_nm_per_μm": 0, "efficiency_of_an_ideal_solar_cell_0.5_μm_thick_by_direct_absorption_percent": 4.5}, "structure": {"cell": {"a": 5.828, "b": 6.482, "c": 9.003, "beta": 126.53}, "sites": [["Bi", "4e", 0.257, 0.0576, 0.756], ["Cu", "2a", 0, 0, 0], ["Sb", "2d", 0.5, 0, 0.5], ["O", "4e", 0.1549, 0.1194, 0.4582], ["O", "4e", 0.3316, 0.7179, 0.4405], ["O", "4e", 0.362, 0.0478, 0.2347]], "relaxed_in": "r²SCAN", "starting_structure": "a calculated one from the Alexandria database"}, "ground_state": {"method": "r²SCAN", "program": "dft", "energy_above_hull_meV_per_atom": 99, "magnetic_order": "none"}, "notes_on_the_results": {"notes": ["Every transition is moved up by 1.10 eV, which makes the least direct gap 2.98 eV, as in HSE06. The band gap in HSE06 is 2.88 eV, and without phonons nothing is absorbed between the two.", "The transition across r²SCAN's least direct gap, at a point near k = (0.5, 0.41, 0), is weak: its Kane energy 2|p|²/m is 0.27 eV, as a mean over polarisations. The first transition at that point whose mean Kane energy is 1 eV or more lies 1.76 eV higher.", "Some polarisation reaches 1 per μm at 2.98 eV, and at 3.20 eV all of them do, a spread of 0.22 eV. The first polarisation lies along a and the last nearly perpendicular to the ab plane, 87° apart.", "Up to 10 eV, the mean ε₂, smoothed by 0.1 eV, has peaks of 2.1 at 3.4 eV, 2.7 at 4.2 eV and 7.1 at 7.9 eV.", "Sunlight (AM1.5G) offers 2.6 mA/cm² above the band gap of 2.88 eV, of which a film 500 nm thick on a mirror, with no reflection at its front, absorbs 1.9 by direct transitions. With only the radiative loss of a perfect absorber with that gap, a film's efficiency would be 4.5%.", "Spin–orbit coupling, which is left out, narrows the least direct gap by 0.41 eV, and may move the onsets by as much. The Abbe number would be lower, with the edge so near to blue light. A solar cell's efficiency could be far from this one."]}, "run_times": {"this_property": ["HSE06 single point with band energies (20 atoms, 36 k-points, bands at 9 k-points): 31 s on 16 vCPUs (AMD EPYC).", "r²SCAN single point with independent-particle optics (20 atoms, 60 k-points, 160 bands, k·p interpolation between the k-points): 73 s on 4 vCPUs (AMD EPYC).", "r²SCAN single point with independent-particle optics (20 atoms, 60 k-points, 1 k-point for the optics, 29 empty bands): 28 s on 4 vCPUs (AMD EPYC).", "Together these used 15 vCPU-minutes."]}}